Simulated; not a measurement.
{"formula": "MgZn3Se4", "space_group": "P-43m", "property": "a dopant's or impurity's charge states, levels and formation energy", "of": {"defect": "Cd on Zn's site"}, "series": ["Guests on Zn's site in MgZn3Se4 (P-43m)", "Cd on Zn's site in different crystals"], "results": {"r²SCAN": {"method": {"name": "r²SCAN supercell at one k-point, searched from several starting structures in PBEsol, corrected for its size, and set against HSE06's band edges, with the energies of the states that are stable or nearly so from a larger supercell of 96 atoms", "program": "VASP 6.6.1 for the supercells and the alignment of the band edges, and our DFT code for the host's permittivities, gap in HSE06 and competing phases, with our own scripts for the search, the relaxations and the size correction", "known_error": "As it's run here, against 16 measured levels of s and p elements on a site (12 in Si or Ge), this method was 0.09 eV off on average, or 7% of the gap (34% at worst), where guessing mid-gap is 31% off. That passed our mark. It gave no value for 2 more. The tests of the method as it's run here weren't blind: the calculation, and our rules for which values count, were refined after results on those cases had been seen, though nothing was fitted to them. Formation energies were checked only for 8 interstitial 3d metals in Si, and were 0.43 eV (16%) from measured ones on average, and mostly too low.", "formation_energies": "They are VASP's, all lowered by 0.01 eV, which is our DFT code's difference from it on single points at a charge of 0, each with its own elements. That is because VASP's PAW files here are lighter."}, "values": {"host_band_gap_in_HSE06_eV": 2.64, "stable_charges": [0], "transition_levels": [], "formation_energy_with_fermi_level_at_valence_band_top_eV": {"0": 0.04}, "formation_energy_with_fermi_level_in_mid_gap_eV": 0.04, "growth_for_these_energies": {"favours_the_defect": "most", "chemical_potentials_from_elements_at_0_K_eV": {"Cd": -1.49, "Zn": -1.67}, "in_equilibrium_with": ["the phases into which the crystal would decompose, in its place", "solid CdSe from the Materials Project", "solid ZnSe from the Materials Project"]}}, "bader_charges": {"method": "Bader's partition of r²SCAN's density in our DFT code, on VASP's structures and spins, in units of e. They are usually much smaller than formal charges.", "by_the_cell's_charge": {"0": {"guest": 0.8, "atom_that_it_replaces": 0.84, "nearest_neighbours": [{"element": "Se", "count": 4, "mean_charge": -1.03, "in_the_perfect_crystal": -1.04}]}}}, "second_code": {"method": "Our DFT code repeated the stable states in r²SCAN as single points on VASP's structures and spins, with its own PAW files and its own energies of the elements. It then searched each for a lower electronic state, with the spin free and the atoms held. The structures, the band edges, any change in a larger supercell and any hydrogen-like estimate are taken from the first calculation, so those aren't checked.", "formation_energy_from_the_elements_in_mid_gap": {"VASP_eV": 0.23, "dft_eV": 0.21, "difference_as_percent": -6.2}, "search_by_charge": {"0": "It found no state more than 0.05 eV lower."}}}, "HSE06": {"method": {"name": "HSE06 supercell at one k-point, with the atoms relaxed from where r²SCAN left them after a search in PBEsol, and corrected for its size, with r²SCAN's changes of energy in a larger supercell of 96 atoms", "program": "Our DFT code, after the semilocal runs in VASP 6.6.1, with our own scripts for the search, the relaxations and the size correction", "known_error": "As it's run here, against 18 measured levels of s and p elements on a site (13 in Si or Ge), this method was 0.08 eV off on average, or 9% of the gap (36% at worst), and mostly too high, where guessing mid-gap is 32% off. That passed our mark. The tests of the method as it's run here weren't blind: the calculation, and our rules for which values count, were refined after results on those cases had been seen, though nothing was fitted to them."}, "values": {"host_band_gap_eV": 2.64, "stable_charges": [0], "transition_levels": []}}, "DD-RSH-CAM": {"method": {"name": "DD-RSH-CAM supercell at one k-point, with the atoms relaxed from where r²SCAN left them after a search in PBEsol, and corrected for its size, with r²SCAN's changes of energy in a larger supercell of 96 atoms", "program": "Our DFT code, after the semilocal runs in VASP 6.6.1, with our own scripts for the search, the relaxations and the size correction", "known_error": "As it's run here, against 16 measured levels of s and p elements on a site (13 in Si or Ge), this method was 0.10 eV off on average, or 10% of the gap (42% at worst), and mostly too high, where guessing mid-gap is 31% off. That passed our mark. It gave no value for 2 more. The tests of the method as it's run here weren't blind: the calculation, and our rules for which values count, were refined after results on those cases had been seen, though nothing was fitted to them."}, "values": {"host_band_gap_eV": 3.37, "stable_charges": [0], "transition_levels": []}}}, "agreement": "The functionals r²SCAN, HSE06 and DD-RSH-CAM agree that this defect stays neutral, with no donor or acceptor level. These results aren't independent: the hybrids start from r²SCAN's structures and spins, or from each other's, and try no other charge, and r²SCAN takes HSE06's band edges.", "formation_energy_from_the_elements_in_mid_gap": {"about": "The guest comes from its element at 0 K, and any atom that it replaces returns to its own, so no compound limits their chemical potentials. The Fermi level is in the middle of HSE06's gap, and each method has its own lowest charge there. The elements have r²SCAN's structures and magnetic orders in each method, but for weak moments and moves worth under 0.05 eV, and any change that r²SCAN found in a larger supercell is added in each. Unless it's noted otherwise, the r²SCAN and rev-vdW-DF2 values are VASP's, shifted by our DFT code's difference from it on single points in r²SCAN. The HSE06 value comes from the same code and supercells as its levels, with no dispersion forces. The rev-vdW-DF2 value comes from single points in VASP on r²SCAN's structures and spins, at each charge within 0.5 eV of the lowest in r²SCAN. HSE06's and rev-vdW-DF2's formation energies haven't been checked against measurements.", "r²SCAN": {"program": "VASP, shifted towards our DFT code", "charge": 0, "energy_eV": 0.21}, "HSE06": {"program": "our DFT code", "charge": 0, "energy_eV": 0.34, "by_charge_with_fermi_level_at_valence_band_top_eV": {"0": 0.34}}, "rev-vdW-DF2": {"program": "VASP, shifted towards our DFT code", "charge": 0, "energy_eV": 0.31}, "agreement": {"on_the_sign": "they agree", "spread_eV": 0.13, "spread_as_percent_of_the_mean_size": 45}}, "explaining_quantities": {"about": "These are for the first supercell, and the charges that came out stable, except those whose energy is only an estimate. Each functional relaxes from the last one's structure, and stops once it's predicted to gain under 8 meV more (16 in r²SCAN, after its first step), so distances may be a few hundredths of an Å off its own minimum, or still the last one's. One k-point can split bonds that should be equal, by as much as 6% for a soft centre in a narrow gap, and so a splitting of that size doesn't show a real distortion. A guest's move off its site may be false too. Orbitals are Kohn–Sham ones at the supercell's one k-point, which misses the band edges, and count from that functional's own valence-band top with no correction for the cell's charge, so they aren't transition levels. The nearest atoms needn't all be bonded.", "host_band_edges_on_r²SCAN's_structure_with_the_mean_potentials_aligned": {"r²SCAN": {"valence_band_top_eV": 0.0, "conduction_band_bottom_eV": 2.12}, "HSE06": {"valence_band_top_eV": -0.35, "conduction_band_bottom_eV": 2.29}}, "host_static_permittivity_in_r²SCAN_principal_values": [8.8, 8.8, 8.8], "r²SCAN": {"moments_and_shares": "within VASP's atomic spheres", "nearest_atoms_of_the_replaced_atom_Å": {"Se": [2.46, 2.46, 2.47, 2.47]}, "by_charge": {"0": {"no_atom_moved_in_this_functional": true, "nearest_atoms_Å": {"Se": [2.62, 2.62, 2.62, 2.63]}, "guest_off_its_site_Å": 0.01, "largest_move_of_a_host_atom_Å": 0.17, "the_cell's_moment_μB": 0, "highest_filled_orbital": {"eV": -0.39, "percent_on_the_guest": 2}, "lowest_empty_orbital": {"eV": 3.6, "percent_on_the_guest": 7}}}}, "HSE06": {"moments_and_shares": "Hirshfeld's and Voronoi's, in our DFT code", "nearest_atoms_of_the_replaced_atom_Å": {"Se": [2.46, 2.46, 2.47, 2.47]}, "by_charge": {"0": {"nearest_atoms_Å": {"Se": [2.61, 2.61, 2.61, 2.61]}, "guest_off_its_site_Å": 0.0, "largest_move_of_a_host_atom_Å": 0.15, "the_cell's_moment_μB": 0, "highest_filled_orbital": {"eV": -0.42, "percent_on_the_guest": 2}, "lowest_empty_orbital": {"eV": 4.18, "percent_on_the_guest": 7}}}}, "DD-RSH-CAM": {"moments_and_shares": "Hirshfeld's and Voronoi's, in our DFT code", "nearest_atoms_of_the_replaced_atom_Å": {"Se": [2.47, 2.47, 2.47, 2.47]}, "by_charge": {"0": {"nearest_atoms_Å": {"Se": [2.6, 2.6, 2.6, 2.6]}, "guest_off_its_site_Å": 0.0, "largest_move_of_a_host_atom_Å": 0.13, "the_cell's_moment_μB": 0, "highest_filled_orbital": {"eV": -0.4, "percent_on_the_guest": 2}, "lowest_empty_orbital": {"eV": 4.9, "percent_on_the_guest": 6}}}}}, "structure": {"host": {"relaxed_in": "r²SCAN", "relaxed_by": "our DFT code", "cell": {"a": 5.738}, "sites": [["Mg", "1a", 0, 0, 0], ["Zn", "3c", 0, 0.5, 0.5], ["Se", "4e", 0.2562, 0.2562, 0.2562]], "starting_structure": "an ordered model of a disordered alloy, made by putting other elements into a structure from the Materials Project or the Crystallography Open Database and relaxing it with the learned potential PET-OMat"}, "defect_in_r²SCAN": {"supercell_vectors_Å": [[-5.738, -5.738, 5.738], [-5.738, 5.738, 5.738], [-5.738, 0.0, -11.475]], "the_16_nearest_atoms_from_the_guest_by_charge_Å": {"0": [["Se", 1.57, -1.49, -1.48], ["Se", -1.56, -1.5, 1.49], ["Se", 1.57, 1.49, 1.49], ["Se", -1.56, 1.49, -1.5], ["Mg", 0.0, -2.89, -2.89], ["Zn", -2.89, 2.89, 0.0], ["Zn", -2.9, 0.0, 2.89], ["Mg", 0.01, -2.89, 2.9], ["Zn", 2.91, -0.01, -2.89], ["Mg", 0.01, 2.91, -2.89], ["Zn", -2.9, -0.01, -2.9], ["Mg", 0.01, 2.91, 2.9], ["Zn", 2.91, 2.9, 0.01], ["Zn", 2.91, -0.01, 2.9], ["Zn", -2.9, -2.91, 0.01], ["Zn", 2.91, -2.91, 0.0]]}}}, "notes": {"on all the methods": ["Charges from +2 to −2 were calculated, in a supercell of 48 atoms whose images lie 9.9 Å apart. There, at one mean-value k-point, away from Γ, VASP relaxed 24 defect structures with PBEsol, and then, with r²SCAN, the best at each charge that the defect held. A relaxation stops, often at its first step in the second functional, once it is predicted to gain under 4 meV more in the first or 8 meV in the second (16 after its first step), and that gain is counted. One that runs out of steps may have up to 50 meV left. The size correction (after Kumagai and Oba) uses a static permittivity of 8.8. Of the structures in PBEsol, 4 began from random distortions, at a charge of 0. Where PBEsol left other forms near the best there, the lowest few were relaxed in r²SCAN too. Last, one in PBEsol began from the best structure of a nearby charge. That stage found no clearly lower state that is counted.", "An electron that might trap itself beside it wasn't sought.", "Only the nearest neighbours are listed, so longer bonds may be left out.", "Every value leaves out spin–orbit coupling, which in r²SCAN narrows the host's gap by 0.12 eV (6%).", "The host was relaxed with its symmetry kept. On a coarser k-mesh that both codes took, VASP's gap with the supercell's PAW files differs from our DFT code's in HSE06 by −0.017 eV (−0.7%), and in DD-RSH-CAM by −0.040 eV (−1.2%).", "DD-RSH-CAM's share of exact exchange comes from the electronic permittivity in r²SCAN, and wasn't made self-consistent. Fitted to the screening in the random-phase approximation on r²SCAN's bands, its inverse range is 1.21 Å⁻¹.", "The search can still miss a lower structure. In 91 settled defects of a random sample, twelve further random starting structures at each charge that they held lowered the least energy at some Fermi level by over 0.1 eV in 11, in r²SCAN's first supercell. The median of those falls was 0.4 eV (17% of the gap), and the largest 1.9 eV. Counting unstable charges too, 27 of 424 states fell by over 0.1 eV. This record's values include no such further random structures.", "To scale any error here, 0.1 eV is 3.8% of this crystal's gap in HSE06. The tests and other runs of ours that the methods' notes cite mostly used earlier builds of the programs."], "on r²SCAN": ["Aligned by the mean electrostatic potential, HSE06's valence-band top lies 0.35 eV below r²SCAN's, and its conduction-band bottom 0.17 eV above r²SCAN's, whose gap is 2.12 eV with the supercell's settings. Unless it is said below, a deep level stays put while those edges move, so its depth changes by that edge's shift.", "With r²SCAN, VASP also relaxed the states that are stable or nearly so in a larger supercell, of 96 atoms whose images lie 14.1 Å apart, and corrected them likewise. That changed their energies by −0.01 eV at 0. The results include those changes, while the structures are the first cell's. Any other charge takes the change of the nearest one that was repeated. Counting from the valence-band top, the first cell alone gave no level in the gap.", "The defect is neutral at every Fermi level, with no level in the gap.", "At a charge of 0, it has 4 Se at 2.62 Å, where Zn had 4 Se at 2.46 Å.", "These energies put the crystal 14 meV per atom above its competing phases of other formulas, which is within the functional's error, so it is taken as level with them, which narrows the chemical potentials' range or fixes them.", "With the Fermi level at the valence-band top, the formation energy is 1.14 eV at a charge of +2, 4.03 eV at −1 and 7.27 eV at −2. By these runs those charges are never stable, and in a larger cell the defect may not keep them.", "HSE06 often makes so wide a gap too narrow, by a few tenths of an eV or, in the widest, by over 2 eV, so levels may lie further from one edge or both than is given, and one just inside the true gap may be missed. The edges' error also passes into the formation energies of charged states, and of those with a shallow or localised carrier.", "The chemical potentials rest on energies at 0 K in r²SCAN, by our DFT code, of the elements, the host and any competing phases, each relaxed within its symmetry and searched for lower magnetic states in small cells. Those phases were picked from lists of known and predicted crystals by earlier calculations and learned potentials' estimates, so one may have been missed. Unmeasured cells that seem to be only the host with a little of the guest weren't counted.", "The formation energy depends only on the difference between the two chemical potentials, and other pairs may give the same."], "on HSE06": ["Our DFT code then relaxed the perfect cell and four of the defect's structures in HSE06, on the same lattice. The perfect cell's atoms hardly moved. The valence-band top and the gap of 2.64 eV are HSE06's by our DFT code for the crystal's own cell, whose atoms were relaxed likewise, but on a k-mesh and with its symmetry kept. That hardly changed the gap.", "At each structure's end our DFT code searched for a lower electronic state, with the net spin free. The atoms were held in that search, so it can miss a state that is lower only once they have moved. For the states that count it found none more than 0.03 eV lower.", "With r²SCAN, VASP also relaxed the states that are stable or nearly so in a larger supercell, of 96 atoms whose images lie 14.1 Å apart, and corrected them likewise. That changed their energies by −0.01 eV at 0. HSE06 wasn't run in that cell, and its energies at those charges are given the same changes. Any other charge takes the change of the nearest one that was repeated.", "The defect is neutral at every Fermi level, with no level found in the gap. No positive state was found to be stable in the gap (though the crossing (+2/0) lies only 0.47 eV inside the valence band). No negative state was found to be stable in the gap.", "Counting from the valence-band top, the study from r²SCAN's energies, in the same gap, has no level in the gap.", "At a charge of 0, it has 4 Se at 2.61 Å, where Zn had 4 Se at 2.46 Å.", "The defect's own relaxation in HSE06 gained 0.01 eV at +2, 0.00 eV at 0, 0.01 eV at −1 and 0.01 eV at −2.", "HSE06 often makes so wide a gap too narrow, by a few tenths of an eV or, in the widest, by over 2 eV, so levels may lie further from one edge or both than is given, and one just inside the true gap may be missed."], "on DD-RSH-CAM": ["Our DFT code then relaxed the perfect cell and four of the defect's structures in DD-RSH-CAM, on the same lattice. The perfect cell's atoms moved by up to 0.02 Å, which gained 0.03 eV, and the defect's structures were given the same moves beforehand. The valence-band top and the gap of 3.37 eV are DD-RSH-CAM's by our DFT code for the crystal's own cell, whose atoms were relaxed likewise, but on a k-mesh and with its symmetry kept. That widened the gap by 0.01 eV. DD-RSH-CAM's share of exact exchange falls from 100% at short range to 17% at long range, which is the inverse of the crystal's electronic permittivity, and is half way between at 0.4 Å.", "At each structure's end our DFT code searched for a lower electronic state, with the net spin free. The atoms were held in that search, so it can miss a state that is lower only once they have moved. For the states that count it found none more than 0.03 eV lower.", "With r²SCAN, VASP also relaxed the states that are stable or nearly so in a larger supercell, of 96 atoms whose images lie 14.1 Å apart, and corrected them likewise. That changed their energies by −0.01 eV at 0. DD-RSH-CAM wasn't run in that cell, and its energies at those charges are given the same changes. Any other charge takes the change of the nearest one that was repeated.", "The defect is neutral at every Fermi level, with no level found in the gap. No positive state was found to be stable in the gap (though the crossing (+2/0) lies only 0.19 eV inside the valence band). No negative state was found to be stable in the gap.", "Counting from the valence-band top, the study from r²SCAN's energies, in HSE06's gap of 2.6 eV, has no level in the gap.", "At a charge of 0, it has 4 Se at 2.60 Å, where Zn had 4 Se at 2.47 Å.", "At a charge of +2 it can rearrange, but the best such structure that was found misses being stable by 0.37 eV where it comes nearest: it has 4 Se at 2.50 to 2.74 Å, where Zn had 4 Se at 2.47 Å, and lies 0.7 Å off the site, and 2 Se atoms have moved 0.9 Å off their sites, and two Se have formed a bond of 2.40 Å.", "The defect's own relaxation in DD-RSH-CAM gained 0.02 eV at +2, 0.01 eV at 0, 0.02 eV at −1 and 0.03 eV at −2."]}, "run_times": ["HSE06 single point, with a search for lower states, in our DFT code (48 atoms): 113 s on 8 vCPUs (AMD EPYC).", "HSE06 relaxation, with a search for lower states, in our DFT code, 5 runs (48 atoms): 54 to 275 s each on 8 vCPUs (AMD EPYC, Intel Xeon).", "HSE06 band edges of the host in our DFT code (8 atoms): 8 s on 16 vCPUs (AMD EPYC).", "HSE06 relaxation of the host's own cell in our DFT code (8 atoms): 14 s on 8 vCPUs (AMD EPYC).", "HSE06 band edges of the host in our DFT code (8 atoms): 13 s on 8 vCPUs (AMD EPYC).", "DD-RSH-CAM single point, with a search for lower states, in our DFT code (48 atoms): 151 s on 8 vCPUs (AMD EPYC).", "DD-RSH-CAM relaxation, with a search for lower states, in our DFT code, 5 runs (48 atoms): 108 to 680 s each on 8 vCPUs (AMD EPYC, Intel Xeon).", "DD-RSH-CAM band edges of the host in our DFT code (8 atoms): 13 s on 16 vCPUs (AMD EPYC).", "DD-RSH-CAM relaxation of the host's own cell in our DFT code (8 atoms): 32 s on 8 vCPUs (Intel Xeon).", "DD-RSH-CAM band edges of the host in our DFT code (8 atoms): 18 s on 8 vCPUs (Intel Xeon).", "HSE06 single point of a reference in our DFT code, 2 runs (2 atoms): 15 to 17 s each on 8 vCPUs (AMD EPYC).", "r²SCAN single point, with a search for lower states, in our DFT code, 2 runs (48 atoms): 40 to 62 s each on 8 vCPUs (AMD EPYC, Intel Xeon).", "r²SCAN single point of a reference in our DFT code, 2 runs (2 atoms): 4 to 8 s each on 8 vCPUs (AMD EPYC, Intel Xeon)."]}